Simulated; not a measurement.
{"formula": "MnNi12In3", "space_group": "P4/mmm", "property": "relaxed structure and formation energy", "method": {"name": "r²SCAN", "program": "dft", "known_error": "On magnetic metals in our tests, it missed measured formation enthalpies by 0.08 eV per atom and volumes by 2% on average. Its competing phases and elements may have used any of our builds. Put on one zero, their energies agreed within 0.13 meV per atom in nine of ten, but about one magnetic run in fifty ended in another state."}, "notes": ["A learned potential took the relaxation's first steps, and DFT finished it. No distortion of lower symmetry was looked for, except any that an order of spins or orbitals brings, so the crystal may be unstable against one.", "The hull is built from a list of measured and predicted phases of these elements, in the same method. Most of those were relaxed by a learned potential and then loosely by DFT, which in a few left the potential's cell as it was.", "In our tests the cohesive energies of 22 transition metals missed by 0.4 eV per atom on average, and a compound carries its elements' errors in proportion.", "The states at the Fermi level are averaged over about 0.1 eV.", "A label such as Ni1 counts that element's sites, in the structure's order.", "Our list of phases has no other structure of this formula, so none was compared.", "r²SCAN can give a metal moments that are too large, or that the real one lacks, and can choose the wrong order."], "structure": {"cell": {"a": 3.668, "c": 14.62}, "sites": [["Mn", "1a", 0, 0, 0], ["Ni", "1c", 0.5, 0.5, 0], ["Ni", "1d", 0.5, 0.5, 0.5], ["Ni", "2h", 0.5, 0.5, 0.2455], ["Ni", "4i", 0, 0.5, 0.1157], ["Ni", "4i", 0, 0.5, 0.372], ["In", "1b", 0, 0, 0.5], ["In", "2g", 0, 0, 0.244]], "relaxed_in": "r²SCAN", "before_relaxation": {"source": "a guess, made by putting other elements into a known structure and scaling its cell", "space_group": "P4/mmm", "cell": {"a": 3.661, "c": 14.518}, "sites": [["Mn", "1a", 0, 0, 0], ["Ni", "1c", 0.5, 0.5, 0], ["Ni", "1d", 0.5, 0.5, 0.5], ["Ni", "2h", 0.5, 0.5, 0.2453], ["Ni", "4i", 0, 0.5, 0.1179], ["Ni", "4i", 0, 0.5, 0.3728], ["In", "1b", 0, 0, 0.5], ["In", "2g", 0, 0, 0.2462]]}}, "values": {"formation_energy_eV_per_atom": -0.073, "energy_above_hull_meV_per_atom": 61, "cohesive_energy_eV_per_atom": 4.21, "band_gap_eV": 0.0, "states_at_fermi_level_per_eV_per_atom": 0.63, "unenhanced_sommerfeld_coefficient_mJ_per_K2_per_mol_of_atoms": 1.48, "density_g_per_cm3": 9.32, "volume_Å3_per_atom": 12.29, "magnetic_order": "ferromagnetic", "kind_of_order_is_decided_in_this_method": true, "net_moment_μB_per_formula_unit": 8.49, "dimensions_of_bonding": 3, "is_polar": false, "nearest_neighbours_Å": {"Mn–Ni": 2.5, "Ni–Ni": 2.5, "Ni–In": 2.59}, "neighbours": {"Mn": "12 Ni (8 at 2.50 and 4 at 2.59 Å) [cuboctahedron]", "Ni1": "8 Ni at 2.50 Å and 4 Mn at 2.59 Å [cuboctahedron]", "Ni2 and Ni3": "4 In at 2.59 Å and 8 Ni at 2.60 to 2.64 Å [cuboctahedron]", "Ni4": "2 Mn at 2.50 Å, 8 Ni (2 at 2.50, 4 at 2.59 and 2 at 2.64 Å) and 2 In at 2.62 Å [cuboctahedron]", "Ni5": "8 Ni (4 at 2.59, 2 at 2.60 and 2 at 2.62 Å) and 4 In at 2.62 Å [cuboctahedron]", "In1 and In2": "12 Ni at 2.59 to 2.62 Å [cuboctahedron]"}, "shortest_distances_of_other_pairs_Å": {"Mn–In": 3.57, "Mn–Mn": 3.67, "In–In": 3.67}, "lowest_mixture_of_other_formulas": [{"formula": "NiIn", "space_group": "P6/mmm", "share_of_atoms": 0.375, "formation_energy_eV_per_atom": -0.222, "structure_is_from": "the Materials Project"}, {"formula": "Ni", "share_of_atoms": 0.375}, {"formula": "MnNi3", "space_group": "Pm-3m", "share_of_atoms": 0.25, "formation_energy_eV_per_atom": -0.203, "structure_is_from": "the Materials Project"}], "energy_above_that_mixture_meV_per_atom": 61}, "notes_on_the_results": {"notes": ["The formation energy is relative to antiferromagnetic δ-Mn (lower in r²SCAN than its usual form), ferromagnetic fcc Ni and tetragonal In."]}, "run_times": {"relaxation_and_ground_state": ["The learned potential PET-OMat, first guess at the structure, which DFT may not use (16 atoms): 7 s on 4 vCPUs (Intel Xeon).", "r²SCAN single point, 4 runs (16 atoms, spin-polarised): from 19 s (50 k-points) to 2.3 min (196 k-points, light settings) on 4 vCPUs (Intel Xeon), summing to 3.9 min.", "r²SCAN single point, 12 runs (spin-polarised): from 14 s (16 atoms, 256 k-points, light settings) to 5.8 min (64 atoms, 324 k-points) on 16 vCPUs (Intel Xeon), summing to 19 min.", "r²SCAN relaxation, 3 runs (spin-polarised): from 29 s (16 atoms, 196 k-points, 5 steps) to 6.7 min (64 atoms, 98 k-points, 5 steps) on 16 vCPUs (Intel Xeon), summing to 11 min.", "r²SCAN single point with band energies (16 atoms, 1,296 k-points, bands at 123 k-points, spin-polarised): 73 s on 16 vCPUs (Intel Xeon).", "Together these used 8.4 vCPU-hours."]}}